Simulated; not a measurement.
{"step": "Sc(CH3CH(CH2)CH3)Cl2* → Sc(CH3C(CH2)CH3)Cl2* + H*", "abbreviations": {"CH3CH(CH2)CH3": "isobutyl, C4H9"}, "face": "Al₃Sc(111)", "about": "Part of a network of reactions for the thermal atomic layer deposition of Al3Sc on itself. The slab was cut from the crystal at rev-vdW-DF2's lattice (a = 4.094 Å), and is 7.3 Å thick, with its lowest 50% of atoms held and Al and Sc outermost. In rev-vdW-DF2 it had the lowest surface energy of 9 endings of 5 low-index faces that aren't polar, each in its smallest cell, at chemical potentials midway between those of the film's equilibria with its two neighbouring solids. In rev-vdW-DF2's tests of this slab with Cl, CO and an adatom, a finer k-mesh than the energies' moved an energy of adsorption by up to 0.03 eV (2.3%), a wider cell (where the site was the same) by 0.04 eV (2.8%), and more held layers by 0.11 eV (7.6%), where the percentages are of those energies' mean size.", "method": "Plane-wave PAW DFT in our DFT code. rev-vdW-DF2 made the structures and vibrations, from starts that learned potentials proposed, and r²SCAN+rVV10, optB88-vdW and RPBE are single points on those structures. optB88-vdW is close kin to rev-vdW-DF2, so their agreement shows little, and RPBE has no dispersion, so it binds large fragments too weakly. A star marks what is adsorbed. Each fragment is alone in its cell on a clean face, where a film that grows is crowded and rough. Energies are electronic, with no zero-point energy unless they say so. The slab is Al48Sc16, with its lowest 32 atoms held, in a cell of 1.16 nm² by 25 Å, with a dipole correction. Its k-mesh is 2×2 shifted for structures and 3×3 shifted for energies, which are extrapolated from a Gaussian smearing of 0.2 eV. Each energy had a search for lower electronic states. rev-vdW-DF2's also tested for a magnet, and the other methods have spin only where it found one. Wavenumbers are with the slab held still, so by the reduced mass the stretch of a bond to one of its atoms is too low, by up to about half where that atom is much the lighter. Reactants and products are each at their lowest found, and apart, from runs that aren't among those timed here. Atoms count as bonded within 1.22 times the sum of their covalent radii plus 0.1 Å, and hollows of different stacking aren't told apart.", "search": "The learned potential PET-MAD began 18 scans and 40 guesses with the bonds half made, and refined the lowest, which it also tried at 24 other places. Another learned potential climbed from 32 copies of the lowest tops. DFT tried 3 of the lowest paths, and a lower one may exist. Moves between sites and conformers are taken to be faster than the step. One calculator jumped between all these structures, which is the likely cause of any warning on its trajectory's energy.", "known_errors": ["Against 15 barriers of small molecules on Ru, Rh, Ir and NiAl, derived from measurements (three are those of functionals that match molecular beams, one of them RPBE), the mean absolute error was 0.41 eV (46% of the mean size) in rev-vdW-DF2, 0.50 (55%) in r²SCAN+rVV10, 0.35 (39%) in optB88-vdW and 0.16 (18%) in RPBE. On average rev-vdW-DF2 put the 7 from the gas 0.56 eV (77%) too low, the 5 splittings on the surface 0.29 eV (31%) too low and the 3 recombinations 0.28 eV (22%) too high. In rev-vdW-DF2, 29 differences between them of over 0.2 eV (0.87 on average) were 58% off, and 86% had the right sign. So rev-vdW-DF2 missed our pass mark (0.2 eV and 25%, with differences under 50% off and 85% right in sign). RPBE met it. Trends between faces are barely tested. No measured case had a halogen, a precursor or a large ligand, or was on Mo or a silicide.", "In all 26 whole reactions that were checked against tabulated enthalpies (of metal halides, carbonyls and RuO₄), all four methods put the way from the gaseous precursor to the film too far uphill, by a mean 1.6 to 1.9 eV a molecule (47% to 57% of the mean size). Their spread doesn't show this error, and how it's shared among the steps is unknown.", "A random 162 steps were searched again on PET-MAD alone, about three times as hard and from another seed. In rev-vdW-DF2 its top was over 0.1 eV lower (about 14% of a typical barrier) in 24, and that much higher in 11. Only 10 of the lower ones were converged saddles that lead to the products, and those were at most 0.5 eV lower.", "As a test of the program alone, VASP made r²SCAN+rVV10 single points on the same structures for 1099 steps of smaller fragments without spin. Its barriers differed from our DFT code's by a mean 0.004 eV (0.6% of their mean size), and by at most 0.03."], "outcome": "The top is a saddle that was converged on DFT's forces, with a negative curvature along its mode. DFT relaxations from its two sides gave the structures before and after it. Those could stop at 0.05 eV/Å, so either may be a shelf and no true minimum.", "top_above_the_reactants_eV": {"rev-vdW-DF2": 0.52, "r²SCAN+rVV10": 0.58, "optB88-vdW": 0.55, "RPBE": 0.66, "range": "0.14 eV, 24% of their mean size (0.06 eV without RPBE)"}, "reaction_energy_eV": {"rev-vdW-DF2": -0.1, "r²SCAN+rVV10": -0.13, "optB88-vdW": -0.11, "RPBE": -0.1, "range": "0.03 eV, 27% of their mean size (0.03 eV without RPBE)", "signs": "agree"}, "rates": {"about": "By transition-state theory, at kT/h over the highest in free energy of the top and the two sides, with no tunnelling, diffusion or count of equivalent paths. Where two fragments meet, a constant is per site, and is to be multiplied by both coverages. The adsorbate's atoms vibrate harmonically on a rigid slab, with imaginary modes and those under 50 cm⁻¹ raised to that, which understates the entropy of what is loosely bound.", "°C": [200, 300, 400], "forward": {"rev-vdW-DF2_zero_point_change_to_the_top_eV": -0.15, "rev-vdW-DF2_prefactor_over_the_top_at_300_°C_per_s": "5.7e+12", "log10_rate_constant_per_s": {"rev-vdW-DF2": [8.7, 9.5, 10.0], "r²SCAN+rVV10": [8.2, 9.0, 9.6], "optB88-vdW": [8.5, 9.3, 9.9], "RPBE": [7.3, 8.3, 9.1], "range": [1.4, 1.2, 0.9], "range_without_RPBE": [0.5, 0.5, 0.4]}}, "backward": {"rev-vdW-DF2_zero_point_change_to_the_top_eV": -0.02, "rev-vdW-DF2_prefactor_over_the_top_at_300_°C_per_s": "2.4e+12", "log10_rate_constant_per_s": {"rev-vdW-DF2": [5.9, 7.0, 7.8], "r²SCAN+rVV10": [5.0, 6.3, 7.2], "optB88-vdW": [5.6, 6.8, 7.6], "RPBE": [4.5, 5.9, 6.9], "range": [1.4, 1.1, 0.9], "range_without_RPBE": [0.9, 0.7, 0.6]}}}, "in_rev-vdW-DF2": {"apart": {"Sc(CH3CH(CH2)CH3)Cl2*": "Sc to 3 Al and 1 Sc; C to 1 Sc; H to 1 Sc; Cl to 1 Sc (×2)", "Sc(CH3C(CH2)CH3)Cl2*": "Sc to 3 Al and 2 Sc; Cl to 1 Sc (×2)", "H*": "H to 2 Al and 1 Sc"}, "along_the_path": {"before": {"eV_against_the_top_on_the_structures_mesh": -0.34, "parting_C5–H6_Å": 1.16, "bonded": "Sc to 3 Al; Cl to 1 Sc (×2)"}, "top": {"eV_against_the_top_on_the_structures_mesh": 0.0, "parting_C5–H6_Å": 1.68, "bonded": "Sc to 3 Al and 1 Sc; H to 1 Al; Cl to 1 Sc (×2)"}, "after": {"eV_against_the_top_on_the_structures_mesh": -0.26, "parting_C5–H6_Å": 2.7, "bonded": "Sc to 3 Al; H to 1 Al and 1 Sc; Cl to 1 Sc (×2)"}}, "at_the_top": {"bonds_to_the_slab_Å": {"Sc1–Al(s)": [2.8, 2.92, 3.05], "Sc1–Sc(s)": [3.7], "H6–Al(s)": [1.94], "Cl15–Sc(s)": [2.62], "Cl16–Sc(s)": [2.58]}, "own_bonds_Å": {"Sc1–C2": 2.32, "Sc1–C5": 2.62, "C2–C5": 1.41, "Sc1–H6": 1.95, "C5–C7": 1.51, "C5–C11": 1.51, "Sc1–Cl15": 2.48, "Sc1–Cl16": 2.52}, "bader_charge_e": -0.64, "bader_charges_e": {"Sc1": 1.58, "C2": -0.29, "C5": -0.04, "C7": 0.03, "C11": -0.02, "Cl15": -0.73, "Cl16": -0.74}, "work_function_eV": {"clean": 4.43, "with_it": 4.09}, "d_band_centre_of_the_bonded_atoms_when_clean_eV": 1.95, "largest_move_of_a_slab_atom_Å": 0.35, "wavenumbers_cm-1": "625i 50 55 59 80 88 95 102 145 161 164 176 208 233 254 261 285 380 387 404 560 612 740 776 830 920 950 992 1022 1074 1245 1303 1319 1349 1364 1409 1420 1432 1464 1476 2812 2920 2928 2968 2974 3005 3022 3093", "structure_Å": "Sc1 0.00 0.00 2.16; C2 1.08 0.80 4.05; H3 0.77 1.85 4.09; H4 0.65 0.13 4.80; C5 2.27 0.44 3.40; H6 1.92 -0.15 1.86; C7 3.02 -0.81 3.82; H8 3.68 -1.18 3.02; H9 3.65 -0.57 4.69; H10 2.33 -1.62 4.10; C11 3.15 1.56 2.88; H12 3.77 1.96 3.70; H13 2.55 2.39 2.48; H14 3.87 1.18 2.12; Cl15 -0.13 -2.44 2.56; Cl16 -2.10 1.33 2.60; Sc(s) 0.31 -3.02 0.04; Al(s) 0.38 1.97 -0.13; Al(s) 1.84 -0.56 -0.04; Al(s) -1.06 -0.54 -0.37; Sc(s) -2.50 1.89 0.11"}}, "run_times": ["a search for a fragment's poses with the learned potential PET-MAD (80 atoms): 617 s on 16 vCPUs (AMD EPYC).", "a search for a step's saddles with the learned potential PET-MAD (80 atoms): 1,483 s on 16 vCPUs (AMD EPYC).", "rev-vdW-DF2 search for a saddle and its ends in our DFT code, with the learned potential PET-MAD choosing the steps, 2 runs (80 atoms): 370 to 435 s each on 16 vCPUs (AMD EPYC, Intel Xeon).", "rev-vdW-DF2 relaxation of a slab in our DFT code (64 atoms): 17 s on 16 vCPUs (AMD EPYC).", "rev-vdW-DF2 single point on a slab in our DFT code, with a search for lower electronic states, 3 runs (64 to 80 atoms): 14 to 346 s each on 16 vCPUs (AMD EPYC, Intel Xeon).", "r²SCAN+rVV10 single point on a slab in our DFT code, with a search for lower electronic states, 2 runs (64 to 80 atoms): 59 to 176 s each on 16 vCPUs (AMD EPYC, Intel Xeon).", "optB88-vdW single point on a slab in our DFT code, with a search for lower electronic states, 2 runs (64 to 80 atoms): 23 to 94 s each on 16 vCPUs (AMD EPYC, Intel Xeon).", "RPBE single point on a slab in our DFT code, with a search for lower electronic states, 2 runs (64 to 80 atoms): 12 to 29 s each on 16 vCPUs (AMD EPYC, Intel Xeon).", "searches for saddles and their ends with a learned potential, and not DFT (80 atoms): 24 s on one shared H100.", "rev-vdW-DF2 force constants of an adsorbate by finite differences in our DFT code, 3 runs (80 atoms): 258 to 467 s each on 16 vCPUs (AMD EPYC, Intel Xeon)."]}